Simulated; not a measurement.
{"formula": "Na6Si3OS8", "space_group": "P2_1/c", "property": "cell", "units": {"volume": "Å³ per atom", "a": "Å", "b": "Å", "c": "Å", "β": "degrees"}, "notes": ["A calculated cell leaves out zero-point and thermal expansion, unless its method names them.", "The starting structure is a measured one from the Crystallography Open Database, with 72 atoms in the primitive cell.", "A method without structure_from relaxed the crystal itself. Its time sums all of its runs on this crystal, with any search of magnetic orders. A method with structure_from starts from that ground state, whose runs its time leaves out, and so does one with relaxed_again_from, which then relaxes the crystal by its own method. Runs on elements and free atoms, which many crystals share, are mostly left out too. Machines differ, so like runs' times can differ severalfold. K-points are counted before symmetry."], "calculated": {"the local density approximation": [{"method": "LDA", "program": "our DFT code", "values": {"volume": 20.46, "a": 6.645, "b": 14.074, "c": 17.078, "β": 112.73}, "vCPU_hours": 1.2, "longest_run": "Our DFT code, LDA single point with band energies (72 atoms, 8 k-points, bands at 28 k-points): 1.7 min on 16 vCPUs (Intel Xeon)"}], "GGAs": [{"method": "AM05", "program": "VASP 6.6.1", "values": {"volume": 22.59, "a": 6.86, "b": 14.462, "c": 17.64, "β": 111.64}}, {"method": "BLYP", "program": "our DFT code", "values": {"volume": 24.11, "a": 6.983, "b": 14.73, "c": 17.983, "β": 110.2}, "vCPU_hours": 1.5, "longest_run": "Our DFT code, BLYP single point with band energies (72 atoms, 6 k-points, bands at 73 k-points): 2.8 min on 16 vCPUs (AMD EPYC)"}, {"method": "PBE", "program": "VASP 6.6.1", "values": {"volume": 22.85, "a": 6.882, "b": 14.483, "c": 17.736, "β": 111.46}}, {"method": "PBE", "program": "our DFT code", "values": {"volume": 22.86, "a": 6.886, "b": 14.499, "c": 17.702, "β": 111.35}, "vCPU_hours": 1.2, "longest_run": "Our DFT code, PBE relaxation (72 atoms, 8 k-points, 8 steps): 84 s on 16 vCPUs (AMD EPYC)"}, {"method": "PBEsol", "program": "our DFT code", "values": {"volume": 21.75, "a": 6.778, "b": 14.333, "c": 17.421, "β": 112.3}, "vCPU_hours": 1.5, "longest_run": "Our DFT code, PBEsol single point (72 atoms, 8 k-points, spin-polarised): 1.7 min on 16 vCPUs (Intel Xeon)"}, {"method": "PBEsol", "program": "VASP 6.6.1", "values": {"volume": 21.78, "a": 6.781, "b": 14.343, "c": 17.435, "β": 112.38}}, {"method": "revPBE", "program": "our DFT code", "values": {"volume": 24.19, "a": 7.008, "b": 14.786, "c": 17.957, "β": 110.63}, "vCPU_hours": 1.4, "longest_run": "Our DFT code, revPBE single point with band energies (72 atoms, 6 k-points, bands at 73 k-points): 2.4 min on 16 vCPUs (Intel Xeon)"}, {"method": "RPBE", "program": "our DFT code", "values": {"volume": 24.39, "a": 7.024, "b": 14.84, "c": 17.973, "β": 110.41}, "vCPU_hours": 1.6, "longest_run": "Our DFT code, RPBE single point (72 atoms, 8 k-points, spin-polarised): 97 s on 16 vCPUs (Intel Xeon)"}], "GGAs with dispersion forces": [{"method": "BEEF-vdW", "program": "VASP 6.6.1", "values": {"volume": 22.64, "a": 6.873, "b": 14.434, "c": 17.622, "β": 111.17}}, {"method": "optB86b-vdW", "program": "VASP 6.6.1", "values": {"volume": 21.67, "a": 6.776, "b": 14.333, "c": 17.389, "β": 112.54}}, {"method": "optB88-vdW", "program": "VASP 6.6.1", "values": {"volume": 21.77, "a": 6.784, "b": 14.325, "c": 17.439, "β": 112.34}}, {"method": "PBE+D3", "program": "our DFT code", "values": {"volume": 21.04, "a": 6.709, "b": 14.206, "c": 17.217, "β": 112.61}, "vCPU_hours": 1.2, "longest_run": "Our DFT code, PBE+D3 single point with band energies (72 atoms, 8 k-points, bands at 28 k-points): 64 s on 16 vCPUs (Intel Xeon)"}, {"method": "rev-vdW-DF2", "program": "VASP 6.6.1", "values": {"volume": 21.77, "a": 6.786, "b": 14.337, "c": 17.432, "β": 112.41}}, {"method": "revPBE+D3", "program": "our DFT code", "values": {"volume": 20.55, "a": 6.659, "b": 14.146, "c": 17.065, "β": 113.01}, "vCPU_hours": 1.4, "longest_run": "Our DFT code, revPBE+D3 single point with band energies (72 atoms, 8 k-points, bands at 28 k-points): 66 s on 16 vCPUs (Intel Xeon)"}, {"method": "rVV10", "program": "VASP 6.6.1", "values": {"volume": 21.83, "a": 6.784, "b": 14.326, "c": 17.485, "β": 112.31}}, {"method": "vdW-DF-cx", "program": "VASP 6.6.1", "values": {"volume": 21.89, "a": 6.802, "b": 14.392, "c": 17.459, "β": 112.76}}, {"method": "vdW-DF2", "program": "VASP 6.6.1", "values": {"volume": 22.98, "a": 6.897, "b": 14.464, "c": 17.804, "β": 111.3}}, {"method": "vdW-DF3-opt2", "program": "VASP 6.6.1", "values": {"volume": 21.5, "a": 6.758, "b": 14.287, "c": 17.356, "β": 112.54}}], "meta-GGAs": [{"method": "LAK", "program": "VASP 6.6.1", "values": {"volume": 21.67, "a": 6.773, "b": 14.203, "c": 17.492, "β": 111.98}}, {"method": "MS2", "program": "VASP 6.6.1", "values": {"volume": 21.82, "a": 6.792, "b": 14.294, "c": 17.44, "β": 111.92}}, {"method": "revTPSS", "program": "VASP 6.6.1", "values": {"volume": 22.33, "a": 6.845, "b": 14.448, "c": 17.556, "β": 112.15}}, {"method": "r²SCAN", "program": "our DFT code", "values": {"volume": 21.9, "a": 6.798, "b": 14.33, "c": 17.489, "β": 112.23}, "vCPU_hours": 1.7, "longest_run": "Our DFT code, r²SCAN single point with band energies (72 atoms, 8 k-points, bands at 28 k-points): 1.8 min on 16 vCPUs (Intel Xeon)"}, {"method": "r²SCAN", "program": "VASP 6.6.1", "values": {"volume": 21.77, "a": 6.782, "b": 14.299, "c": 17.461, "β": 112.23}}, {"method": "r²SCAN", "program": "ABINIT 10.8.3", "values": {"volume": 21.98, "a": 6.807, "b": 14.33, "c": 17.518, "β": 112.18}}, {"method": "r²SCAN+D3", "program": "our DFT code", "values": {"volume": 21.12, "a": 6.719, "b": 14.193, "c": 17.273, "β": 112.64}, "vCPU_hours": 1.3, "longest_run": "Our DFT code, r²SCAN+D3 single point with band energies (72 atoms, 8 k-points, bands at 31 k-points): 80 s on 16 vCPUs (Intel Xeon)"}, {"method": "r²SCAN+D4", "program": "our DFT code", "values": {"volume": 21.49, "a": 6.755, "b": 14.256, "c": 17.381, "β": 112.4}, "vCPU_hours": 1.6, "longest_run": "Our DFT code, r²SCAN+D4 single point with band energies (72 atoms, 8 k-points, bands at 28 k-points): 88 s on 16 vCPUs (AMD EPYC)"}, {"method": "r²SCAN+rVV10", "program": "our DFT code", "values": {"volume": 21.35, "a": 6.743, "b": 14.239, "c": 17.339, "β": 112.61}, "vCPU_hours": 1.5, "longest_run": "Our DFT code, r²SCAN+rVV10 single point with band energies (72 atoms, 8 k-points, bands at 15 k-points): 72 s on 16 vCPUs (Intel Xeon)"}, {"method": "SCAN", "program": "VASP 6.6.1", "values": {"volume": 21.53, "a": 6.757, "b": 14.253, "c": 17.397, "β": 112.31}}], "hybrid functionals": [{"method": "B3LYP", "program": "our DFT code", "values": {"volume": 23.31, "a": 6.917, "b": 14.534, "c": 17.823, "β": 110.53}, "vCPU_hours": 4.1, "longest_run": "Our DFT code, B3LYP relaxation (72 atoms, 4 k-points, 8 steps): 2.7 min on 32 vCPUs (AMD EPYC)"}, {"method": "HSE06", "program": "our DFT code", "values": {"volume": 22.39, "a": 6.842, "b": 14.4, "c": 17.592, "β": 111.55}, "vCPU_hours": 4.3, "longest_run": "Our DFT code, r²SCAN single point with band energies (72 atoms, 8 k-points, bands at 28 k-points): 3.0 min on 16 vCPUs (Intel Xeon)"}, {"method": "HSE06", "program": "VASP 6.6.1", "values": {"volume": 22.43, "a": 6.845, "b": 14.407, "c": 17.605, "β": 111.52}}, {"method": "HSE06+D3", "program": "our DFT code", "values": {"volume": 20.36, "a": 6.641, "b": 14.046, "c": 17.038, "β": 112.7}, "vCPU_hours": 3.5, "longest_run": "Our DFT code, HSE06+D3 relaxation (72 atoms, 4 k-points, 7 steps): 2.0 min on 32 vCPUs (AMD EPYC)"}, {"method": "HSEsol", "program": "our DFT code", "values": {"volume": 21.6, "a": 6.766, "b": 14.276, "c": 17.387, "β": 112.2}, "vCPU_hours": 15, "longest_run": "Our DFT code, HSEsol relaxation (72 atoms, 4 k-points, 5 steps): 13 min on 32 vCPUs (AMD EPYC)"}, {"method": "PBE0", "program": "our DFT code", "values": {"volume": 22.33, "a": 6.837, "b": 14.394, "c": 17.575, "β": 111.62}, "vCPU_hours": 3.3, "longest_run": "Our DFT code, PBE0 relaxation (72 atoms, 4 k-points, 6 steps): 1.9 min on 32 vCPUs (AMD EPYC)"}, {"method": "r²SCAN0", "program": "our DFT code", "values": {"volume": 21.75, "a": 6.784, "b": 14.287, "c": 17.446, "β": 112.15}, "vCPU_hours": 4.8, "longest_run": "Our DFT code, r²SCAN0 relaxation (72 atoms, 4 k-points, 6 steps): 3.7 min on 32 vCPUs (AMD EPYC)"}, {"method": "r²SCANh", "program": "our DFT code", "values": {"volume": 21.84, "a": 6.793, "b": 14.309, "c": 17.47, "β": 112.18}, "vCPU_hours": 4.5, "longest_run": "Our DFT code, r²SCANh relaxation (72 atoms, 4 k-points, 5 steps): 2.6 min on 32 vCPUs (AMD EPYC)"}]}, "without_a_value": [{"methods": ["r²SCAN-L in VASP"], "why": "Our set-up doesn't run it."}, {"methods": ["OFR2 in VASP"], "why": "Our set-up doesn't run it."}]}